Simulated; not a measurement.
{"formula": "Ba2Cu2AmNbO8", "space_group": "P4/mmm", "property": "electric field gradients and quadrupole couplings", "method": {"name": "r²SCAN+U (U = 3 eV on Cu)", "program": "dft", "known_error": "In our tests on 74 crystals, none a known magnet or with a U, 83 quadrupole couplings lay typically 10% from the measured ones, but small ones can be far off, and in four salts with nearly degenerate d orbitals Fe's Mössbauer splittings were mostly 1.6 to 3 times too large."}, "notes": ["The gradients are for atoms at rest. Vzz is the tensor's principal value of largest size. A coupling is the size of eQVzz/h, for the isotope's tabulated quadrupole moment Q (Stone, IAEA, INDC(NDS)-0833, 2021). A site's number counts its element's sites in the structure's order.", "Spin–orbit coupling is left out, which can move the gradients at and beside Am. In our tests it moved some heavy elements' by next to nothing, and Bi's in Bi₂Se₃ by over half.", "The gradients are those of the magnetic state, whose order, uneven filling of the orbitals or slight distortion can give a site a gradient or an asymmetry that the structure's symmetry forbids. Where it makes a site's atoms differ, the largest is given. An NQR line leaves out the hyperfine field of that order, which would split it.", "The remaining notes are on the crystal's structure and ground state.", "Nearly all the compounds of Am from which the hull is built are copies of like elements' compounds, so a missing competing phase is likelier than usual.", "A partly filled 5f shell has several states in r²SCAN, and a calculation can end in one that is up to 0.1 eV per atom above the lowest, with another gap and another ranking of the magnetic orders. In our tests against measurement, r²SCAN bound trivalent americium too weakly, by about 0.8 eV for each Am atom, and tetravalent by 0.4. So it can make americium divalent where it really isn't.", "The ground state's moments on americium are the spins alone, without the orbital moments that spin–orbit coupling brings. In trivalent americium, the usual kind, the orbital moment cancels the spin, so americium may really have no moment.", "r²SCAN puts the filled 5f levels of americium too high and the empty ones too low, so the real gap may be much wider than r²SCAN's, as it was by 1.5 to 2 eV in our tests of three dioxides.", "With spin–orbit coupling a gap in r²SCAN+U is usually too narrow, so it needn't be nearer the real one than the gap without.", "r²SCAN+U can choose the wrong magnetic order, or give one to a crystal that really has none."], "caution": "The crystal's structure or ground state is in some doubt; see the notes after the results.", "values": {"sites": {"Ba": {"Vzz_1e21_V_per_m2": 3.94, "asymmetry": 0.01, "isotope": "137Ba", "quadrupole_coupling_size_MHz": 22.5, "highest_NQR_line_MHz": 11.2}, "Cu": {"Vzz_1e21_V_per_m2": -10.6, "asymmetry": 0.02, "Vzz_axis": "along c", "isotope": "63Cu", "quadrupole_coupling_size_MHz": 56.4, "highest_NQR_line_MHz": 28.2}, "Am": {"Vzz_1e21_V_per_m2": null}, "Nb": {"Vzz_1e21_V_per_m2": -7.31, "asymmetry": 0.01, "isotope": "93Nb", "quadrupole_coupling_size_MHz": 56.6, "highest_NQR_line_MHz": 9.43}, "O1": {"Vzz_1e21_V_per_m2": -1.25, "asymmetry": 0.15, "isotope": "17O", "quadrupole_coupling_size_MHz": 0.775, "highest_NQR_line_MHz": 0.231}, "O2": {"Vzz_1e21_V_per_m2": -0.181, "asymmetry": 0.01, "isotope": "17O", "quadrupole_coupling_size_MHz": 0.112, "highest_NQR_line_MHz": 0.034}, "O3": {"Vzz_1e21_V_per_m2": 9.41, "asymmetry": 0.1, "isotope": "17O", "quadrupole_coupling_size_MHz": 5.83, "highest_NQR_line_MHz": 1.74}}}, "structure": {"cell": {"a": 3.963, "c": 11.927}, "sites": [["Ba", "2g", 0, 0, 0.3037], ["Cu", "2h", 0.5, 0.5, 0.1381], ["Am", "1a", 0, 0, 0], ["Nb", "1d", 0.5, 0.5, 0.5], ["O", "2e", 0, 0.5, 0.5], ["O", "2h", 0.5, 0.5, 0.3356], ["O", "4i", 0, 0.5, 0.1233]], "relaxed_in": "r²SCAN+U (U = 3 eV on Cu)", "starting_structure": "a guess, made by putting other elements into another crystal's structure, with its cell estimated from like compounds, by learned potentials and a fit to DFT's volumes"}, "ground_state": {"method": "r²SCAN+U", "program": "dft", "energy_above_hull_meV_per_atom": 23, "magnetic_order": "antiferromagnetic"}, "notes_on_the_results": {"notes": ["In 10²¹ V/m², Vzz comes out as −8.99 (asymmetry 0.52) at Am. That isn't given as a value, since the f shell may be partly filled, and this calculation can't be relied on for which of its orbitals are filled.", "By Löwdin's projections, Cu's d orbitals hold 9.36 electrons, and dxy + dx²−y² − (dxz + dyz)/2 − dz² is −0.52, with z along the axis of Vzz. These counts move charge from anions to cations, so they compare only between sites with like neighbours, and to about 0.03 electron. A positive imbalance makes Vzz more positive, but uneven p orbitals, which aren't counted, often outweigh it.", "The remaining notes are on the crystal's structure and ground state.", "The electrons with a U may settle in several states, and this is the lowest that a search found in this cell."]}, "run_times": {"this_property": ["r²SCAN+U single point with electric field gradients (28 atoms, 100 k-points, spin-polarised): 43 s on 16 vCPUs (AMD EPYC).", "r²SCAN+U single point (28 atoms, 100 k-points, spin-polarised): 1.8 min on 16 vCPUs (Intel Xeon).", "Together these used 41 vCPU-minutes."]}}